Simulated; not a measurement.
{"formula": "Sr2ZnAl2", "space_group": "Immm", "property": "electric field gradients and quadrupole couplings", "method": {"name": "r²SCAN", "program": "dft", "known_error": "In our tests on 74 crystals, 83 quadrupole couplings of various elements lay typically 10% from the measured ones, and within 25% four times in five, though small ones can be far off."}, "notes": ["The gradients are for atoms at rest. Vzz is the tensor's principal value of largest size. A coupling is the size of eQVzz/h, for the isotope's tabulated quadrupole moment Q (Stone, IAEA, INDC(NDS)-0833, 2021)."], "caution": "Some of these results are doubtful; see the notes after them.", "values": {"sites": {"Sr": {"Vzz_1e21_V_per_m2": 3.76, "asymmetry": 0.34, "isotope": "87Sr", "quadrupole_coupling_size_MHz": 27.7, "highest_NQR_line_MHz": 4.57}, "Zn": {"Vzz_1e21_V_per_m2": 3.78, "asymmetry": 0.03, "isotope": "67Zn", "quadrupole_coupling_size_MHz": 11.2, "highest_NQR_line_MHz": 3.35}, "Al": {"Vzz_1e21_V_per_m2": 0.99, "asymmetry": 0.12, "Vzz_axis": "along b (towards a neighbouring Al)", "isotope": "27Al", "quadrupole_coupling_size_MHz": 3.53, "highest_NQR_line_MHz": 1.06}}}, "structure": {"cell": {"a": 4.528, "b": 5.696, "c": 10.476}, "sites": [["Sr", "4i", 0, 0, 0.3039], ["Zn", "2b", 0, 0.5, 0.5], ["Al", "4g", 0, 0.2475, 0]], "relaxed_in": "r²SCAN", "starting_structure": "a calculated one from the Alexandria database"}, "ground_state": {"method": "r²SCAN", "program": "dft", "energy_above_hull_meV_per_atom": 71, "magnetic_order": "none"}, "notes_on_the_results": {"notes": ["At Al, a coarser mesh of k-points changes the gradient by 7%.", "By Löwdin's projections, Al's p orbital along the axis of Vzz holds 0.72 electrons, and the two across it 0.93 each on average. These counts move charge from anions to cations, so they compare only between sites with like neighbours, and to about 0.03 electron. In our tests such counts followed large changes of a gradient, but not always those of about 10%.", "At Sr and Zn, a coarser mesh of k-points may change the gradient by up to a quarter, or by 0.04 × 10²¹ V/m² where it is small."]}, "run_times": {"this_property": ["r²SCAN single point with electric field gradients (5 atoms, 3,072 k-points): 12 s on 16 vCPUs (Intel Xeon).", "r²SCAN single point with electric field gradients (5 atoms, 1,568 k-points): 26 s on 4 vCPUs (Intel Xeon).", "r²SCAN single point (5 atoms, 768 k-points): 21 s on 4 vCPUs (Intel Xeon).", "Together these used 6.3 vCPU-minutes."]}}